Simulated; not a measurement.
{"formula": "NiRhPd", "space_group": "Cm", "property": "electric field gradients and quadrupole couplings", "method": {"name": "r²SCAN", "program": "our DFT code", "known_error": "In our tests on 74 crystals, none a known magnet or with a U, 83 quadrupole couplings lay typically 10% from the measured ones, but small ones can be far off, and in four salts with nearly degenerate d orbitals Fe's Mössbauer splittings were mostly 1.6 to 3 times too large."}, "notes": ["The gradients are for atoms at rest. Vzz is the tensor's principal value of largest size. A coupling is the size of eQVzz/h, for the isotope's tabulated quadrupole moment Q (Stone, IAEA, INDC(NDS)-0833, 2021). A site's number counts its element's sites in the structure's order.", "The gradients are those of the magnetic state, whose order, uneven filling of the orbitals or slight distortion can give a site a gradient or an asymmetry that the structure's symmetry forbids. Where it makes a site's atoms differ, the largest is given. An NQR line leaves out the hyperfine field of that order, which would split it.", "The remaining notes are on the crystal's structure and ground state.", "r²SCAN can give a metal moments that are too large, or that the real one lacks, and can choose the wrong order."], "caution": "Some of these results are doubtful; see the notes after them.", "values": {"sites": {"Ni1": {"Vzz_1e21_V_per_m2": 1.29, "asymmetry": 0.59, "Vzz_axis": "at 47° to its shortest bond (to Rh)", "isotope": "61Ni", "quadrupole_coupling_size_MHz": 5.04, "highest_NQR_line_MHz": 2.66}, "Ni2": {"Vzz_1e21_V_per_m2": 0.99, "asymmetry": 0.74, "Vzz_axis": "at 39° to its shortest bond (to Rh)", "isotope": "61Ni", "quadrupole_coupling_size_MHz": 3.87, "highest_NQR_line_MHz": 2.1}, "Rh1": {"Vzz_1e21_V_per_m2": 1.5, "asymmetry": 0.56}, "Rh2": {"Vzz_1e21_V_per_m2": 0.59, "asymmetry": 0.63}, "Pd1": {"Vzz_1e21_V_per_m2": 0.45, "asymmetry": 0.64, "isotope": "105Pd", "quadrupole_coupling_size_MHz": 7.24, "highest_NQR_line_MHz": 2.03}, "Pd2": {"Vzz_1e21_V_per_m2": 1.63, "asymmetry": 0.75, "isotope": "105Pd", "quadrupole_coupling_size_MHz": 26.1, "highest_NQR_line_MHz": 7.19}}}, "structure": {"cell": {"a": 8.835, "b": 2.68, "c": 7.423, "beta": 114.94}, "sites": [["Ni", "2a", 0, 0, 0], ["Ni", "2a", 0.3463, 0, 0.1648], ["Rh", "2a", 0.0017, 0, 0.4793], ["Rh", "2a", 0.6677, 0, 0.3054], ["Pd", "2a", 0.3389, 0, 0.6638], ["Pd", "2a", 0.6731, 0, 0.8476]], "relaxed_in": "r²SCAN", "starting_structure": "a calculated one from the Alexandria database"}, "ground_state": {"method": "r²SCAN", "program": "our DFT code", "energy_above_hull_meV_per_atom": 49, "magnetic_order": "ferromagnetic"}, "notes_on_the_results": {"notes": ["By Löwdin's projections, Ni1's d orbitals hold 8.70 electrons, and dxy + dx²−y² − (dxz + dyz)/2 − dz² is +0.05, with z along the axis of Vzz; Ni2's d orbitals hold 8.71 electrons, and dxy + dx²−y² − (dxz + dyz)/2 − dz² is +0.05, with z along the axis of Vzz. These counts move charge from anions to cations, so they compare only between sites with like neighbours, and to about 0.03 electron. A positive imbalance makes Vzz more positive, but uneven p orbitals, which aren't counted, often outweigh it.", "The gradient at Pd1 and Pd2 is what is left of large parts that cancel. In our repeats of gradients over 0.3 × 10²¹ V/m² that passed our other checks, our DFT code's and VASP's sizes differed by over a quarter at 3 of 36 sites of Pd and 12 of 55 of Pt.", "The gradient at Ni1 and Ni2 is less sure than the known error says. In our repeats of gradients over 0.3 × 10²¹ V/m² that passed our other checks, our DFT code's and VASP's sizes differed by over a quarter at 17 of 48 sites of Ni and 12 of 44 of Ir, against 4% of all others.", "At Rh1, Rh2, Pd1 and Pd2, a coarser mesh of k-points may change the gradient by up to a quarter, or by 0.04 × 10²¹ V/m² where it is small.", "The remaining notes are on the crystal's structure and ground state.", "The ground state leaves out spin–orbit coupling, which is strong on Rh, and can change or remove the moments, and with them the order and any gap."]}, "run_times": {"this_property": ["Our DFT code, r²SCAN single point with electric field gradients, 2 runs (6 atoms, spin-polarised): 1.8 min (2,304 k-points) and 10 min (5,400 k-points) on 16 vCPUs.", "Our DFT code, r²SCAN single point (6 atoms, 1,296 k-points, spin-polarised): 98 s on 16 vCPUs (Intel Xeon).", "Together these used 3.6 vCPU-hours."]}}